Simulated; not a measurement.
{"formula": "LaErO3", "space_group": "Pnma", "property": "refractive index and optical absorption", "method": {"name": "r²SCAN by independent particles, moved to HSE06's gap, without excitons, local fields, phonons or spin–orbit coupling", "program": "our DFT code"}, "notes": ["The 4f electrons of Er are held in the core, so every transition from or to them is missing, and the real crystal can absorb light below these onsets. r²SCAN misplaces the f levels of La, so the transitions from or to them are unreliable.", "The onsets share the error of HSE06's gap. In our tests on 19 crystals other than halides to which it gave over 6 eV, HSE06 missed the measured gap, mostly an edge of absorption, by 0.65 eV on average, and was usually too narrow.", "The remaining notes are on the crystal's structure and ground state.", "Er is calculated as trivalent, with its 4f electrons held in the core, so their moment and levels are left out. Its PAW file is pslibrary's, regenerated with an added f projector that was set by agreement with VASP.", "The gap in r²SCAN is usually too narrow, but the 4f levels that are left out, above all Pr's and Tb's, can really lie inside a wide gap, and make the real one narrower still."], "caution": "The crystal's structure or ground state is in some doubt; see the notes after the results.", "structure": {"cell": {"a": 6.045, "b": 8.436, "c": 5.848}, "sites": [["La", "4c", 0.0491, 0.25, 0.4851], ["Er", "4a", 0, 0, 0], ["O", "4c", 0.4458, 0.25, 0.6242], ["O", "8d", 0.195, 0.566, 0.6932]], "relaxed_in": "r²SCAN", "starting_structure": "a measured one from the Crystallography Open Database"}, "values": {"refractive_index_at_long_wavelengths": 1.97, "electronic_permittivity": 3.88, "refractive_index_at_589_nm": 2.0, "refractive_index_at_589_nm_by_polarisation": {"along a": 2.01, "along b": 1.97, "along c": 2.02}, "birefringence_at_long_wavelengths": 0.046, "birefringence_at_589_nm": 0.049, "abbe_number": 46, "onset_of_direct_absorption_at_1_per_μm_eV": 6.48, "onset_above_band_gap_eV": 0.08, "onset_of_direct_absorption_at_10_per_μm_eV": 6.69, "direct_absorption_at_589_nm_per_μm": 0, "efficiency_of_an_ideal_solar_cell_0.5_μm_thick_by_direct_absorption_percent": 0.0}, "ground_state": {"method": "r²SCAN", "program": "our DFT code", "energy_above_hull_meV_per_atom": 4, "magnetic_order_without_4f_moments": "none"}, "notes_on_the_results": {"notes": ["Every transition is moved up by 1.36 eV, which makes the least direct gap 6.40 eV, as in HSE06. That is also its band gap.", "The transition across r²SCAN's least direct gap, at Γ, is weak: its Kane energy 2|p|²/m is 0.47 eV, as a mean over polarisations (1.4 along a, 0.00 along b and 0.00 along c). The first transition at that point whose mean Kane energy is 1 eV or more lies 0.27 eV higher.", "Some polarisation reaches 1 per μm at 6.42 eV, and at 6.61 eV all of them do, a spread of 0.19 eV. By axis, it is first reached at 6.42 eV along a, 6.50 eV along b and 6.61 eV along c.", "Up to 13 eV, the mean ε₂, smoothed, has a peak of 6.7 at 9.5 eV.", "The remaining notes are on the crystal's structure and ground state.", "Learned potentials relaxed some other structures of this formula and put them higher, and DFT didn't calculate them, so one may still be lower."], "on_the_method": {"known_error": "We have no test with 4f electrons held in the core, and in our tests on 54 other crystals with direct gaps over 1.2 eV, it missed the refractive index measured below the gap by 3% on average."}}, "run_times": {"this_property": ["Our DFT code, HSE06 single point with band energies (20 atoms, 24 k-points, bands at 6 k-points): 2.8 min on 16 vCPUs (AMD EPYC).", "Our DFT code, r²SCAN single point with independent-particle optics, 2 runs (20 atoms, 72 k-points): 24 s (1 k-point for the optics, 108 empty bands) and 7.9 min (131 empty bands) on 4 vCPUs (AMD EPYC).", "Together these used 78 vCPU-minutes."]}}